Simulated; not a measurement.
{"formula": "Ba6PdN2", "space_group": "C2/m", "property": "magnetic ground state among collinear orders", "method": {"name": "r²SCAN+rVV10", "program": "dft", "known_error": "On metals with no moment on V to Ni or in an f shell in our tests, it told rightly whether a magnet has a net moment or is an antiferromagnet in 4 of 7, gave moments to 7 of 18 that have no magnetic order, and made weak magnets' moments several times too large. Its competing phases and elements may have used any of our builds. Put on one zero, their energies agreed within 0.13 meV per atom in nine of ten, but about one magnetic run in fifty ended in another state."}, "caution": "Some of these results are doubtful; see the notes after them.", "structure": {"cell": {"a": 15.244, "b": 4.804, "c": 10.171, "beta": 103.33}, "sites": [["Ba", "4i", 0.1102, 0, 0.736], ["Ba", "4i", 0.1793, 0, 0.3919], ["Ba", "4i", 0.3659, 0, 0.8961], ["Pd", "2a", 0, 0, 0], ["N", "4i", 0.2525, 0, 0.6595]], "relaxed_in": "r²SCAN+rVV10", "starting_structure": "a calculated one from the Alexandria database"}, "values": {"magnetic_order": "ferromagnetic", "kind_of_order_is_decided_in_this_method": false, "net_moment_μB_per_formula_unit": 0.54, "magnetisation_T": 0.018, "spin_polarisation_at_fermi_level_percent": -15, "list_of_orders": [{"order": "parallel spins", "energy_meV_per_magnetic_atom": 0}, {"order": "no moments", "energy_meV_per_magnetic_atom": 9.5}]}, "ground_state": {"method": "r²SCAN+rVV10", "program": "dft", "energy_above_hull_meV_per_atom": 103}, "notes_on_the_results": {"notes": ["By their coarse meshes of k-points, the list's energies can be several meV off.", "The polarisation is averaged over about 0.1 eV, and is negative since it favours the minority spin.", "The magnetic order is undecided, since no order with opposed spins was tried. The values are for parallel spins. The moment lies between the atoms. DFT often gives a metal weak moments that the real one lacks, so this one's may not be real.", "This is the lowest state found from two collinear starts. The list's distances and energies, per magnetic atom, are from rougher runs with fewer k-points, on the structure relaxed from parallel spins. With the two compared states relaxed and with the full k-points, the best other state lies 9.2 meV per magnetic atom higher. Most of the moment lies outside the spheres of the atoms that count as magnetic, so these energies aren't couplings between those atoms' spins. The atoms that count as magnetic here are 1/3 of the Ba and all of the N."]}}